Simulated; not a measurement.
{"formula": "NdTe2", "space_group": "P4/nmm", "property": "band gap", "method": {"name": "HSE06, without phonons or spin–orbit coupling", "program": "our DFT code", "known_error": "In our tests HSE06 closed several narrow gaps, of up to 0.3 eV, and an optical one of 0.75 eV. A zero can also be false where the real crystal has a lower symmetry."}, "notes": ["The calculation keeps the crystal's symmetry, so it could miss a gap that needs orbitals or charges to order, or atoms to pair.", "The remaining notes are on the crystal's structure and ground state.", "Nd is calculated as trivalent, with its 4f electrons held in the core, so their moment and levels are left out. Its PAW file is pslibrary's, regenerated with an added f projector that was set by agreement with VASP.", "The ground state's values with spin–orbit coupling are our DFT code's without it, plus the changes that VASP finds in r²SCAN, since our DFT code can't add it with our PAW files that hold 4f electrons in the core."], "structure": {"origin_choice": 2, "cell": {"a": 4.498, "c": 9.087}, "sites": [["Nd", "2c", 0.25, 0.25, 0.2711], ["Te", "2a", 0.75, 0.25, 0], ["Te", "2c", 0.25, 0.25, 0.6305]], "relaxed_in": "r²SCAN+rVV10", "starting_structure": "a calculated one from the Materials Project"}, "values": {"band_gap_eV": 0.0}, "measured": ["Measured: band gap 0.48 eV."], "ground_state": {"method": "r²SCAN+rVV10", "program": "our DFT code", "energy_above_hull_meV_per_atom": 12, "band_gap_eV": 0.0, "band_gap_with_spin_orbit_eV": 0.0, "magnetic_order_without_4f_moments": "none"}, "run_times": {"this_property": ["Our DFT code, HSE06 single point with band energies (6 atoms, 72 k-points, bands at 5 k-points): 61 s on 16 vCPUs (AMD EPYC)."]}}